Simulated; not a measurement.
{"formula": "KCuMnCl6", "space_group": "C2", "property": "effective masses", "method": {"name": "r²SCAN+U+rVV10 without spin–orbit coupling or phonons, as the bare bands' conductivity masses, averaged over each edge's carriers at 300 K", "program": "The DFT code and BoltzTraP2 26.3.1"}, "notes": ["A carrier's mass is the harmonic mean over directions.", "The distance to the next band is the least at one k-point, among the states within 0.1 eV of the edge.", "A density-of-states mass is that of one band with both spins which would hold as many carriers.", "The moments are held in their order, which a real crystal may have lost at 300 K. Another order, even of nearly the same energy, can halve or double a heavy mass.", "These masses can depend strongly on the U, and with the same U two codes differed by a quarter in one of our tests. Real carriers in such a crystal may hop as small polarons, which are left out.", "Coordinates of k are in the reciprocal axes of the conventional cell.", "The remaining notes are on the crystal's structure and ground state.", "r²SCAN binds monovalent Cu in halides too weakly against divalent Cu and the metal, by 0.3 to 0.5 eV for each Cu atom in our tests against measurement. So it makes the real CuCl, CuBr and CuI unstable, and halides with less Cu too stable.", "r²SCAN+U+rVV10 can choose the wrong magnetic order, or give one to a crystal that really has none."], "caution": "Some of these results are doubtful; see the notes after them.", "values": {"electron_mass_mₑ": 6.6, "electron_masses_by_direction_mₑ": {"along b": 4.0, "at 16° from [101]": 6.2, "at 16° from [10−1]": 22}, "electron_density_of_states_mass_mₑ": 5.8, "effective_density_of_conduction_states_at_300_K_per_cm3": 3.5e+20, "conduction_bottom_at": "near k = (0, 0.75, 0.5)", "distance_to_the_next_conduction_band_of_its_spin_eV": 4.8, "distance_to_the_conduction_bottom_of_the_other_spin_eV": 0.34, "hole_mass_mₑ": 14, "hole_masses_by_direction_mₑ": {"along b": 9.6, "at 2° from the normal to the bc plane": 12, "at 2° from c": 38}, "hole_density_of_states_mass_mₑ": 9.9, "effective_density_of_valence_states_at_300_K_per_cm3": 7.8e+20, "valence_top_at": "near k = (0.17, 0, 0.33)", "distance_to_the_next_valence_band_of_its_spin_eV": 0.02, "distance_to_the_valence_top_of_the_other_spin_eV": 0.05}, "structure": {"cell": {"a": 6.77, "b": 10.241, "c": 6.741, "beta": 96.43}, "sites": [["K", "2a", 0, 0, 0], ["Cu", "2b", 0, 0.6879, 0.5], ["Mn", "2b", 0, 0.3459, 0.5], ["Cl", "4c", 0.1166, 0.5181, 0.7092], ["Cl", "4c", 0.1624, 0.2002, 0.7141], ["Cl", "4c", 0.1807, 0.8344, 0.6924]], "relaxed_in": "r²SCAN+U+rVV10 (U = 1.7 eV on Mn)", "starting_structure": "a calculated one from the Alexandria database"}, "ground_state": {"method": "r²SCAN+U+rVV10", "program": "dft", "energy_above_hull_meV_per_atom": 45, "magnetic_order": "ferromagnetic", "kind_of_order_is_decided_in_this_method": false}, "notes_on_the_results": {"notes": ["HSE06 puts the conduction bottom at zone-boundary point k = (0, 1, 0.5), so the electrons' masses may differ from these.", "The gap of these bands, 0.86 eV, is well under HSE06's, 2.10, but HSE06 can overstate the gaps of such compounds, so either may be the nearer.", "The remaining notes are on the crystal's structure and ground state.", "The magnetic order is undecided, since the lowest states are too close to rank with confidence.", "The gap depends on the order: in r²SCAN+U+rVV10 and on the same k-points, another state, with opposed spins and no net moment, has a gap that is 0.06 eV wider.", "The crystal has moments on Cu, which has no U, and in our tests on such compounds the gap in r²SCAN+U+rVV10 was typically a third of HSE06's."], "on_the_method": {"known_error": "We have no test on magnets or on bands as narrow as its electrons' and holes', whose masses depend strongly on the functional and the U, and whose real carriers often hop as small polarons."}}, "run_times": {"this_property": ["r²SCAN+U+rVV10 single point with band energies, 6 runs (9 atoms, 192 k-points, spin-polarised): from 24 s (bands at 2 k-points) to 77 s (bands at 288 k-points) on 16 vCPUs (Intel Xeon), summing to 4.5 min.", "BoltzTraP2, band interpolation and Boltzmann transport (9 atoms, 7 bands, 576 irreducible k-points): 6 s on 4 vCPUs (AMD EPYC).", "Together these used 72 vCPU-minutes."]}}